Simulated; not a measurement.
{"title": "A matched pair for the selective deposition of Ru: Ru(EtCp)₂, with IMe as the inhibitor, on TiN(100) and on Si₃N₄", "precursor": "Ru(EtCp)₂ [bis(ethylcyclopentadienyl)ruthenium]", "inhibitor": "IMe [1,3-dimethylimidazol-2-ylidene]", "co-reactant": "H₂ [hydrogen]", "series": ["Selective deposition: Ru(EtCp)₂ [bis(ethylcyclopentadienyl)ruthenium], after each inhibitor, on two surfaces. The first is bare TiN(100), and the second is amorphous Si₃N₄ with 4.3 NH₂ and 4.3 NH per nm²"], "method": "Plane-wave PAW DFT, on periodic slabs. Learned potentials quenched any glass and proposed the poses and paths, and r²SCAN+rVV10 refined the lowest, so it gives the structures, bond lengths and charges. The other functionals' energies are single points on those structures, with hybrids only where the slab has a gap. A lower pose or path may exist, and only a few sorts of first reaction were searched. On a layer those were up to three sorts at what is left of the surface, and one attack on the inhibitor.", "known_errors": "Such calculations failed our test of whether they predict a measured selectivity. A kinetic rule, which we fixed beforehand, turned their energies into a call of growth on one surface, on the other, or with no selectivity. It was right for 22 of 50 published cases (44%), where always saying “no selectivity” is right for 25. Of the 25 selective cases it got 6 and had 3 backwards, and it called 9 of the other 25 selective. Where all the functionals agreed it was right for 19 of 38. On 24 further cases it got 11, as does that same guess. This tests the slabs, the energies and that rule together, and says nothing of any one energy's accuracy. The simpler comparisons of rates that are given here weren't tested themselves, and neither they nor the methods' agreement should be read as a forecast of whether or where a film grows. Each surface is one small, ideal patch, which is taken to stay as it is. A rate is that of the most reactive site that was found, however scarce, so a face with few such sites can seem as reactive as one with many. Steps, grain boundaries, dirt, later reactions, the precursor's decomposition in the gas and the growth of nuclei are left out, so a ratio of first steps' rates isn't a film's selectivity. This method's transition states missed our check against measurements: r²SCAN+rVV10 put 18 of 19, mostly of small molecules on silicon and metals, lower against the gas than experiments do, and was off by 0.38 eV on average (76% of their mean size, or 3.7 decades in a rate at 250 °C), and rev-vdW-DF2 by 0.30 eV (59%). A second check judged r²SCAN+rVV10's mean errors by pass marks that we fixed beforehand. Its measurements are mostly of small molecules, and its desorptions mostly of weakly bound ones, near 200 K. The 55 free-energy barriers to desorption from metals were 22% off, mostly too high, which passes, but is no better than guessing one value for all (rev-vdW-DF2 was 30% off, mostly too low, and misses). Without Au and Ag r²SCAN+rVV10's error is 32%, which would miss. The 31 on bare oxides and graphite were 18% off, which passes (rev-vdW-DF2 was 29% off, and misses). The 20 prefactors of desorption were 1.5 decades off, mostly too high, which only just passes, but is no better than guessing one value for all. The 16 free-energy barriers to a first reaction on metals were 26% off, mostly too low, which misses (rev-vdW-DF2 was 26% off, mostly too low, and misses). The 14 free-energy barriers to a layer's decomposition on metals were 51% off, mostly too high, which misses, and is no better than guessing one value for all (rev-vdW-DF2 was 50% off, and misses). The worst was four times too high, in a perfect layer that left its fragments no free site, and 3 more layers gave no value. The 10 chances that a precursor reacts at a collision were 4.2 decades off, too high in 8, which misses, and is no better than guessing one value for all (rev-vdW-DF2 was 4.0 decades off, too high in 8, and misses). About half of those references are our estimates from the dose that saturates a face, whereas the calculation is for its best site. The 12 chances that H₂ or CH₄ reacts at a collision with a metal were 1.6 decades off, too high in 12, which passes (rev-vdW-DF2 was 1.0 decades off, too high in 10, and passes). The 43 full layers' densities were 27% off, which misses. On metals the outcome was right for 42 of 43 molecules that react on heating, and 18 of 27 that leave whole, which misses. Another 5 of its slowest cases hadn't ended. No rate was checked for a precursor of Mo, Ru or Hf, on a native oxide, or for any precursor on a layer. The Si₃N₄ slab isn't in its lowest form. The values here count from the slab as it was prepared, unless they say otherwise.", "definitions": "Energies are electronic ones, in eV, with no zero-point term. A binding energy, a top and a reaction energy count from the surface and the molecule apart, and are negative where they lie lower. A reaction's top is its highest saddle, or what stands in for one, and its products may lie higher still. Its barrier is that top above the whole molecule's bound state, as it's given. No barrier was searched between that state and the gas or a path's start, so the desorption barrier is taken as the binding's size. A reaction's values are those of the site where its path was followed, and its product may lie lower at another. A table of the fastest reaction's rates takes each method's own fastest at each temperature. But on a layer each reaction's way in from the gas was followed too, and gives the top where it's the harder step. A layer's loss counts from the intact layer, with any co-reactant apart. It's that of one of the better-held molecules, so a weaker one may go sooner, and the last ones later. A method that has no value for it is given r²SCAN+rVV10's in the fates. Those and the uptakes are a freshly dosed layer's, before any co-reactant. A star marks what is bound to the surface, and ·H a molecule or ligand that has taken up a hydrogen.", "rates": {"about": "Rates are by transition-state theory, from each named method's energies on r²SCAN+rVV10's structures, with a value for each temperature. The spread is the range of the methods' logarithms. rev-vdW-DF2 and optB88-vdW are close kin, so their agreement shows little. Gases are ideal, with their translation, rigid rotation, symmetry number and spin. Calculated vibrations are r²SCAN+rVV10's harmonic ones, of the whole molecule and of the surface's light atoms that it engages. A small imaginary one counts as real, and any under 50 cm⁻¹ is raised to that. Estimated vibrations come from a rule of ours, which turns a gas's rigid motions into soft vibrations and is fitted to calculated ones, so their prefactors are only typical ones. On 919 calculated states, most of them outside that fit, it misses the free energy's thermal part by 12% on average (about 13-fold in a rate at 280 °C), and by far more with bulky ligands, so it's shifted to match a like calculated state where there is one. For a bulky precursor that is bonded or reacting on an insulator's layer, that shift instead comes from fits of ours to how tightly its structure is held, made on about 4,000 calculated states. With each face left out in turn, they miss those states' thermal part by 5% on average (about threefold in a rate at 250 °C). They're less sure in the most crowded states, and at a top that is no saddle. On a conductor's layer the same fits are used, and are less sure, since they were made on insulators. They're corrected there by half of their mean miss on the clean face, for that precursor or else for others. Every site is taken to cover 0.2 nm², to match the calculated one, to ignore its neighbours and to trap each molecule that strikes it while it's empty. Desorption follows from that by detailed balance. “At once” marks a constant over kT/h, about 10¹³ s⁻¹, where this theory fails and no spread is given. A reaction's rate is how fast an unreacted site is converted for good, if that were its only reaction. A product can fall back until its by-product leaves, or until a further step uses it up, which is assumed to take a second. Only the time that a site spends unreacted is counted, so a rate can exceed that step's. A layer's group that leaves as a molecule counts as lost only once it's in the gas. An H atom that splits off an arriving molecule on a metal is assumed not to return. The rate includes the wait for a molecule, so it can't exceed the collisions, and methods that all reach that limit may still differ on the barrier. Tunnelling, other conformers and a weakly bound molecule's free gliding are left out, so the spread isn't the whole error. These are single steps on an ideal face, and not rates of growth.", "celsius": [150, 250, 350], "pressures_Pa": {"precursor": 10, "inhibitor": 100, "co-reactant": 100}}, "surfaces": {"TiN(100)": {"is": "bare TiN(100)", "work_function_eV": {"r²SCAN+rVV10": 2.79}}, "Si₃N₄": {"is": "amorphous Si₃N₄ with 4.3 NH₂ and 4.3 NH per nm²", "note": "This is one patch of 1.2 nm² of one glass, whose sites differ from each other and from other patches'. Its top has tetrahedra that share an edge, which may be unusually reactive.", "slab's_band_edges_from_the_vacuum_eV": {"r²SCAN+rVV10": {"highest_filled": -4.53, "lowest_empty": -0.76}, "HSE06-D3(BJ)": {"highest_filled": -5.15, "lowest_empty": -0.75}}}}, "precursor_on_the_clean_surfaces": {"TiN(100)": {"cell": "1.16 nm², 104 atoms before the gas, 3×3 k-points and 510 eV", "doubts": ["Some of these results are doubtful; see the notes after them."], "whole_molecule": {"held_by": "no bond or hydrogen bond, going by distances", "shortest_distances_Å": {"its C to the face's Ti": 2.78}, "bader_charge_of_the_bound_molecule_e": -0.08, "binding_energy_eV": {"r²SCAN+rVV10": -1.09, "rev-vdW-DF2": -0.86, "optB88-vdW": -1.1, "spread": "0.24 eV (22%)"}, "vibrations": "calculated", "desorption": {"log10_prefactor_per_second_at_250_C": 17.9, "log10_rate_constant_per_second": {"r²SCAN+rVV10": [5.9, 8.2, 9.8], "rev-vdW-DF2": [8.6, 10.4, 11.6], "optB88-vdW": [5.8, 8.2, 9.7], "spread": [2.8, 2.2, 1.9]}}}, "fastest_reaction_by_r²SCAN+rVV10_at_250_C": {"equation": "Ru(EtCp)₂ → C₁₄H₁₇Ru* + H*, by C–H scission, on the face's metal atoms", "doubts": ["Some of these results are doubtful; see the notes after them."], "sort": "scission of one of its C–H bonds on the face's metal atoms", "lengths_at_its_top_Å": {"C–H, parting": 2.07}, "bader_charge_of_the_gas's_atoms_at_its_end_e": -1.14, "barrier_eV": {"r²SCAN+rVV10": 1.41, "rev-vdW-DF2": 1.35, "optB88-vdW": 1.31, "spread": "0.10 eV (7%)"}, "top_eV": {"r²SCAN+rVV10": 0.33, "rev-vdW-DF2": 0.49, "optB88-vdW": 0.21, "spread": "0.28 eV (85%)"}, "reaction_energy_eV": {"r²SCAN+rVV10": -0.68, "rev-vdW-DF2": -0.2, "optB88-vdW": -0.58, "spread": "0.48 eV (71%)"}, "vibrations": "calculated", "log10_prefactor_per_second_at_250_C": 13.2, "notes_on_the_results": {"doubts": ["By r²SCAN+rVV10 at 250 °C its H could return within a second, so its rate holds only if that H is carried off.", "On its path the molecule comes near its periodic image, so the values include that contact.", "Its reaction energy is that of a lower form of the product, to which no way was calculated."]}}, "log10_rate_of_the_fastest_reaction_per_site_per_second": {"r²SCAN+rVV10": [-3.4, -2.9, -2.6], "rev-vdW-DF2": [-5.3, -4.5, -3.9], "optB88-vdW": [-2.0, -1.8, -1.6], "spread": [3.3, 2.7, 2.3]}, "other_reactions": [{"equation": "Ru(EtCp)₂ → C₁₄H₁₇Ru* + H*, by C–H scission, with the H going to the face's N", "doubts": ["Some of these results are doubtful; see the notes after them."], "r²SCAN+rVV10": {"top_eV": -0.11, "reaction_energy_eV": -0.38}, "notes_on_the_results": {"doubts": ["At 250 °C its product mostly falls back.", "On its path the molecule comes near its periodic image, so the values include that contact."]}}, {"equation": "Ru(EtCp)₂ → Ru(EtCp)* + EtCp*", "r²SCAN+rVV10": {"top_eV": 1.11, "reaction_energy_eV": -1.98}}], "notes_on_the_results": {"doubts": ["The program warned of the electronic state or energy of the bound molecule (density in vacuum)."]}}, "Si₃N₄": {"cell": "1.16 nm², 105 atoms before the gas, 1×1 k-points and 510 eV", "doubts": ["Some of these results are doubtful; see the notes after them."], "whole_molecule": {"held_by": "no bond or hydrogen bond, going by distances", "shortest_distances_Å": {"its H to the face's Si": 2.65}, "bader_charge_of_the_bound_molecule_e": -0.01, "binding_energy_eV": {"r²SCAN+rVV10": -0.91, "rev-vdW-DF2": -0.8, "optB88-vdW": -1.08, "HSE06-D3(BJ)": -1.05, "ωB97M-V": -1.04, "spread": "0.28 eV (31%)"}, "vibrations": "calculated", "desorption": {"log10_prefactor_per_second_at_250_C": 17.6, "log10_rate_constant_per_second": {"r²SCAN+rVV10": [8.0, 9.8, 11.0], "rev-vdW-DF2": [9.3, 10.9, 12.0], "optB88-vdW": [6.0, 8.2, 9.7], "HSE06-D3(BJ)": [6.3, 8.5, 9.9], "ωB97M-V": [6.5, 8.6, 10.0], "spread": [3.3, 2.7, 2.3]}}}, "fastest_reaction_by_r²SCAN+rVV10_at_250_C": {"equation": "N–H* + Ru(EtCp)₂ → N–Ru(EtCp)* + EtCpH", "doubts": ["Some of these results are doubtful; see the notes after them."], "sort": "exchange of its EtCp with the face's N–H", "lengths_at_its_top_Å": {"N–H, parting": 1.43, "H–C, forming": 1.29, "Ru–N, forming": 2.11}, "barrier_eV": {"r²SCAN+rVV10": 2.53, "rev-vdW-DF2": 2.42, "optB88-vdW": 2.37, "HSE06-D3(BJ)": 2.73, "ωB97M-V": 3.03, "spread": "0.66 eV (26%)"}, "top_eV": {"r²SCAN+rVV10": 1.61, "rev-vdW-DF2": 1.62, "optB88-vdW": 1.29, "HSE06-D3(BJ)": 1.68, "ωB97M-V": 1.99, "spread": "0.70 eV (43%)"}, "reaction_energy_with_the_by_product_in_the_gas_eV": {"r²SCAN+rVV10": 1.74, "rev-vdW-DF2": 1.67, "optB88-vdW": 1.47, "HSE06-D3(BJ)": 1.69, "ωB97M-V": 1.82, "spread": "0.35 eV (20%)"}, "desorption_barrier_of_the_by_product_eV": {"r²SCAN+rVV10": 0.66, "rev-vdW-DF2": 0.56, "optB88-vdW": 0.74, "HSE06-D3(BJ)": 0.54, "ωB97M-V": 0.48, "spread": "0.26 eV (39%)"}, "vibrations": "calculated", "log10_prefactor_per_second_at_250_C": 12.3, "notes_on_the_results": {"doubts": ["A stretch of its way has no located saddle, and a higher one may lie there.", "A path with a saddle 0.18 eV lower was passed over, for its poorer product or its other stages."]}}, "log10_rate_of_the_fastest_reaction_per_site_per_second": {"r²SCAN+rVV10": [-20.0, -16.4, -14.0], "rev-vdW-DF2": [-20.1, -16.5, -14.1], "optB88-vdW": [-16.2, -13.4, -11.4], "HSE06-D3(BJ)": [-20.8, -17.1, -14.5], "ωB97M-V": [-24.4, -20.1, -17.0], "spread": [8.2, 6.7, 5.6]}, "notes_on_the_results": {"doubts": ["The bound molecule comes within 2.7 Å of its periodic image, so its energy includes that contact."]}}}, "inhibitor_on_the_clean_surfaces": {"TiN(100)": {"cell": "1.16 nm², 104 atoms before the gas, 3×3 k-points and 510 eV", "whole_molecule": {"held_by": "1 bond between its C and the face's Ti", "shortest_distances_Å": {"its C to the face's Ti": 2.3}, "bader_charge_of_the_bound_molecule_e": -0.02, "binding_energy_eV": {"r²SCAN+rVV10": -1.58, "rev-vdW-DF2": -1.41, "optB88-vdW": -1.52, "spread": "0.17 eV (11%)"}, "vibrations": "calculated", "desorption": {"log10_prefactor_per_second_at_250_C": 17.7, "log10_rate_constant_per_second": {"r²SCAN+rVV10": [0.2, 3.6, 5.8], "rev-vdW-DF2": [2.3, 5.3, 7.2], "optB88-vdW": [0.9, 4.1, 6.3], "spread": [2.1, 1.7, 1.4]}}}, "fastest_reaction_by_r²SCAN+rVV10_at_250_C": {"equation": "IMe → C₅H₇N₂* + H*, by C–H scission, on the face's metal atoms", "sort": "scission of one of its C–H bonds on the face's metal atoms", "lengths_at_its_top_Å": {"C–H, parting": 1.63}, "bader_charge_of_the_gas's_atoms_at_its_end_e": -1.05, "barrier_eV": {"r²SCAN+rVV10": 1.51, "rev-vdW-DF2": 1.49, "optB88-vdW": 1.5, "spread": "0.02 eV (1%)"}, "top_eV": {"r²SCAN+rVV10": -0.07, "rev-vdW-DF2": 0.08, "optB88-vdW": -0.03, "spread": "0.15 eV"}, "reaction_energy_eV": {"r²SCAN+rVV10": -1.42, "rev-vdW-DF2": -1.03, "optB88-vdW": -1.26, "spread": "0.39 eV (27%)"}, "vibrations": "calculated", "log10_prefactor_per_second_at_250_C": 12.6}, "log10_rate_of_the_fastest_reaction_per_site_per_second": {"r²SCAN+rVV10": [-0.3, 1.1], "rev-vdW-DF2": [-3.1, -0.4, 0.0], "optB88-vdW": [-3.2, -0.2, 0.8]}, "other_reactions": [{"equation": "IMe → C₅H₈N₂*, with new covalent bonds", "r²SCAN+rVV10": {"top_eV": -0.72, "reaction_energy_eV": -1.38}, "notes_on_the_results": {"doubts": ["At 250 °C its product mostly falls back."]}}, {"equation": "IMe → C₅H₇N₂* + H*, by C–H scission, with the H going to the face's N", "r²SCAN+rVV10": {"top_eV": -0.58, "reaction_energy_eV": -0.83}, "notes_on_the_results": {"doubts": ["At 250 °C its product mostly falls back."]}}]}, "Si₃N₄": {"cell": "1.16 nm², 105 atoms before the gas, 1×1 k-points and 510 eV", "whole_molecule": {"held_by": "2 hydrogen bonds between its C and the face's H", "shortest_distances_Å": {"its C to the face's H": 2.24}, "bader_charge_of_the_bound_molecule_e": 0.03, "binding_energy_eV": {"r²SCAN+rVV10": -0.96, "rev-vdW-DF2": -0.89, "optB88-vdW": -1.07, "HSE06-D3(BJ)": -1.02, "ωB97M-V": -1.01, "spread": "0.18 eV (19%)"}, "vibrations": "calculated", "desorption": {"log10_prefactor_per_second_at_250_C": 16.3, "log10_rate_constant_per_second": {"r²SCAN+rVV10": [6.3, 8.3, 9.5], "rev-vdW-DF2": [7.1, 8.9, 10.1], "optB88-vdW": [4.9, 7.1, 8.6], "HSE06-D3(BJ)": [5.6, 7.7, 9.0], "ωB97M-V": [5.6, 7.7, 9.1], "spread": [2.2, 1.8, 1.5]}}}, "fastest_reaction_by_r²SCAN+rVV10_at_250_C": {"equation": "N–H* + IMe → N* and (IMe·H)*", "doubts": ["Some of these results are doubtful; see the notes after them."], "sort": "protonation of its carbene by the face's N–H", "lengths_at_its_top_Å": {"N–H, parting": 1.42, "H–C, forming": 1.3}, "bader_charge_of_the_gas's_atoms_at_its_end_e": 0.49, "barrier_eV": {"r²SCAN+rVV10": 0.46, "rev-vdW-DF2": 0.42, "optB88-vdW": 0.46, "HSE06-D3(BJ)": 0.48, "ωB97M-V": 0.63, "spread": "0.21 eV (46%)"}, "top_eV": {"r²SCAN+rVV10": -0.5, "rev-vdW-DF2": -0.48, "optB88-vdW": -0.61, "HSE06-D3(BJ)": -0.54, "ωB97M-V": -0.38, "spread": "0.23 eV (46%)"}, "reaction_energy_eV": {"r²SCAN+rVV10": -0.59, "rev-vdW-DF2": -0.55, "optB88-vdW": -0.71, "HSE06-D3(BJ)": -0.63, "ωB97M-V": -0.56, "spread": "0.16 eV (27%)"}, "vibrations": "calculated", "log10_prefactor_per_second_at_250_C": 11.3, "notes_on_the_results": {"doubts": ["By r²SCAN+rVV10 at 250 °C its product mostly falls back, so its rate rests on the assumed further step, and would be higher if that is quicker."]}}, "log10_rate_of_the_fastest_reaction_per_site_per_second": {"r²SCAN+rVV10": [-6.9, -8.0, -8.7], "rev-vdW-DF2": [-7.3, -8.3, -9.0], "optB88-vdW": [-6.1, -6.9, -7.8], "HSE06-D3(BJ)": [-6.6, -7.6, -8.4], "ωB97M-V": [-7.4, -8.3, -9.0], "spread": [1.3, 1.4, 1.2]}}}, "inhibitor_layers": {"TiN(100)": {"form": "a layer of C₅H₇N₂ from IMe, held by C–Ti bonds (IMe → C₅H₇N₂* + ½ H₂)", "molecules_in_the_cell": 6, "molecules_per_nm2": 3.4, "height_Å": 5.4, "bonds_to_the_face": {"C–Ti": {"for_each_molecule": 2.0, "mean_Å": 2.24}}, "share_of_the_face_hidden_from_above": 0.92, "widest_opening_from_above_Å": 2.7, "widest_opening_with_one_missing_Å": 3.2, "energy_of_adding_the_first_eV": {"r²SCAN+rVV10": -1.47, "rev-vdW-DF2": -1.22, "optB88-vdW": -1.38, "spread": "0.25 eV (17%)"}, "loss_by_H₂": {"equation": "C₅H₇N₂* + H₂ → IMe + H*", "doubts": ["Some of these results are doubtful; see the notes after them."], "top_eV": {"r²SCAN+rVV10": 0.84, "rev-vdW-DF2": 0.85, "optB88-vdW": 0.9, "spread": "0.06 eV (7%)"}, "note": "In r²SCAN+rVV10 its top is crossed far faster than this, and the rate is set by the escape of what leaves.", "reaction_energy_with_the_by_product_adsorbed_eV": {"r²SCAN+rVV10": 0.13, "rev-vdW-DF2": 0.18, "optB88-vdW": 0.18, "spread": "0.05 eV (38%)"}, "reaction_energy_with_the_by_product_in_the_gas_eV": {"r²SCAN+rVV10": 1.91, "rev-vdW-DF2": 1.74, "optB88-vdW": 1.98, "spread": "0.24 eV (13%)"}, "vibrations": "calculated", "log10_rate_per_molecule_per_second": {"r²SCAN+rVV10": [-13.3, -8.8, -5.8], "rev-vdW-DF2": [-11.1, -7.1, -4.5], "optB88-vdW": [-14.0, -9.4, -6.3], "spread": [2.9, 2.3, 1.8]}, "notes_on_the_results": {"doubts": ["A stretch of its way has no located saddle, and a higher one may lie there."]}}}, "Si₃N₄": {"no_layer": "No layer was built, since by r²SCAN+rVV10 the whole molecule leaves within a second even at 100 °C, and no reaction that was found would leave a lasting product within an hour at 1 kPa and up to 400 °C."}}, "precursor_on_a_full_layer": {"TiN(100)": {"note": "These take the layer as given, though r²SCAN+rVV10 doesn't show it to stay at 150 °C.", "cell": "1.78 nm², with 244 atoms in the slab and its layer, 2×2 k-points and a cutoff of 510 eV", "not_searched": ["No attack on the inhibitor was searched, since none of the usual sorts suits it and this precursor.", "The clean face's reaction Ru(EtCp)₂ → Ru(EtCp)* + EtCp* wasn't searched here.", "The clean face's reaction Ru(EtCp)₂ → C₁₄H₁₇Ru* + H*, by C–H scission, with the H going to the face's N wasn't searched here."], "whole_molecule": {"held_by": "no bond or hydrogen bond, going by distances", "shortest_distances_Å": {"its H to an inhibitor's H": 2.14}, "height_of_its_Ru_above_the_undisturbed_layer's_highest_heavy_atom_Å": 2.0, "bader_charge_of_the_bound_molecule_e": 0.0, "binding_energy_eV": {"r²SCAN+rVV10": -0.83, "rev-vdW-DF2": -0.68, "optB88-vdW": -0.98, "spread": "0.30 eV (36%)"}, "vibrations": "estimated", "desorption": {"log10_prefactor_per_second_at_250_C": 18.2, "log10_rate_constant_per_second": {"r²SCAN+rVV10": [9.7, 11.4, 12.4], "rev-vdW-DF2": [11.5, 12.8, "at once"], "optB88-vdW": [7.9, 9.9, 11.2], "spread": [3.6, 2.9, null]}}}, "fastest_reaction_by_r²SCAN+rVV10_at_250_C": {"equation": "Ru(EtCp)₂ → C₁₄H₁₇Ru* + H*, by C–H scission, with the H going to an inhibitor's C", "doubts": ["Some of these results are doubtful; see the notes after them."], "sort": "scission of one of its C–H bonds at an inhibitor's C", "lengths_at_its_top_Å": {"C–H, parting": 1.47}, "barrier_eV": {"r²SCAN+rVV10": 2.09, "rev-vdW-DF2": 2.07, "optB88-vdW": 2.14, "spread": "0.07 eV (3%)"}, "top_eV": {"r²SCAN+rVV10": 1.26, "rev-vdW-DF2": 1.4, "optB88-vdW": 1.16, "spread": "0.24 eV (19%)"}, "reaction_energy_eV": {"r²SCAN+rVV10": 0.29, "rev-vdW-DF2": 0.52, "optB88-vdW": 0.2, "spread": "0.32 eV (110%)"}, "vibrations": "estimated", "log10_prefactor_per_second_at_250_C": 12.1, "notes_on_the_results": {"doubts": ["By r²SCAN+rVV10 at 250 °C its product mostly falls back, so its rate rests on the assumed further step, and would be higher if that is quicker."]}}, "log10_rate_of_the_fastest_reaction_per_site_per_second": {"r²SCAN+rVV10": [-19.1, -18.3, -17.8], "rev-vdW-DF2": [-21.8, -20.5, -19.6], "optB88-vdW": [-18.0, -17.5, -17.1], "spread": [3.8, 3.0, 2.5]}}}, "precursor_on_a_layer_with_one_molecule_missing": {"TiN(100)": {"note": "These take the layer as given, though r²SCAN+rVV10 doesn't show it to stay at 150 °C.", "cell": "1.78 nm², with 230 atoms in the slab and its layer, 2×2 k-points and a cutoff of 510 eV", "not_searched": ["No attack on the inhibitor was searched, since none of the usual sorts suits it and this precursor.", "The clean face's reaction Ru(EtCp)₂ → Ru(EtCp)* + EtCp* wasn't searched here.", "The clean face's reaction Ru(EtCp)₂ → C₁₄H₁₇Ru* + H*, by C–H scission, with the H going to the face's N wasn't searched here."], "whole_molecule": {"held_by": "no bond or hydrogen bond, going by distances", "shortest_distances_Å": {"its H to an inhibitor's C": 2.49}, "height_of_its_Ru_above_the_undisturbed_layer's_highest_heavy_atom_Å": 1.2, "bader_charge_of_the_bound_molecule_e": -0.03, "binding_energy_eV": {"r²SCAN+rVV10": -0.98, "rev-vdW-DF2": -0.8, "optB88-vdW": -1.16, "spread": "0.36 eV (37%)"}, "vibrations": "estimated", "desorption": {"log10_prefactor_per_second_at_250_C": 18.2, "log10_rate_constant_per_second": {"r²SCAN+rVV10": [7.9, 9.9, 11.2], "rev-vdW-DF2": [10.0, 11.6, 12.7], "optB88-vdW": [5.7, 8.1, 9.7], "spread": [4.3, 3.5, 3.0]}}}, "fastest_reaction_by_r²SCAN+rVV10_at_250_C": {"equation": "Ru(EtCp)₂ → C₁₄H₁₇Ru* + H*, by C–H scission, with the H going to an inhibitor's C", "doubts": ["Its way in between the inhibitors wasn't followed all the way from the gas, and may have a higher point.", "Some of these results are doubtful; see the notes after them."], "sort": "scission of one of its C–H bonds at an inhibitor's C", "lengths_at_its_top_Å": {"C–H, parting": 1.49}, "barrier_eV": {"r²SCAN+rVV10": 1.96, "rev-vdW-DF2": 1.91, "optB88-vdW": 2.03, "spread": "0.12 eV (6%)"}, "top_eV": {"r²SCAN+rVV10": 0.98, "rev-vdW-DF2": 1.11, "optB88-vdW": 0.87, "spread": "0.24 eV (24%)"}, "reaction_energy_eV": {"r²SCAN+rVV10": 0.14, "rev-vdW-DF2": 0.33, "optB88-vdW": 0.02, "spread": "0.31 eV (221%)"}, "vibrations": "estimated", "log10_prefactor_per_second_at_250_C": 12.1, "notes_on_the_results": {"doubts": ["By r²SCAN+rVV10 at 250 °C its product mostly falls back, so its rate rests on the assumed further step, and would be higher if that is quicker.", "Its saddle wasn't followed down to the reactants and the products."]}}, "log10_rate_of_the_fastest_reaction_per_site_per_second": {"r²SCAN+rVV10": [-16.9, -16.5, -16.2], "rev-vdW-DF2": [-19.2, -18.4, -17.8], "optB88-vdW": [-15.6, -15.4, -15.3], "spread": [3.6, 3.0, 2.5]}}}, "comparison": {"about": "These are calculated steps on ideal slabs, and no forecast of whether or where a film grows, even where the methods agree. A rule that we built on such steps called 22 of 50 published cases of selective deposition rightly (44%), where always saying “no selectivity” gets 25. What follows comes from the same states as the rates above. The precursor's uptake is how often an empty site gains it for at least a second. Where the bound molecule stays that long, every collision is assumed to count, less any that a calculated saddle before that state turns back. Otherwise it's the collisions times the chance of its likeliest reaction that leaves its central atom there. It has a range where a product can fall back or carry that atom off, or where the whole molecule, if it ignored its neighbours, would fill most sites but leaves within a second, as the further step that uses that state up takes a second or no time. Where r²SCAN+rVV10 has a by-product leave within that second, its calculated exit is the further step, and gives no range. By our own criterion the inhibitor stays where a lone molecule takes the layer's form within 100 s at 100 Pa, and then can't return to the gas within a second. A form that loses an H to a metal, or an acidic one to a bare metallic nitride's N or a metal's adsorbed O (whose hop to the metal is assumed), stays instead unless it's over 0.2 eV uphill in free energy, with that H adsorbed or gone as H₂ at 0.1 Pa, and always where we lack the H's energy. The layer is then taken to be complete, unless heat removes one of its molecules, or takes one over the top of a scission on a metal (other than a β hydrogen's), within a second, which may only thin it, and the precursor then has no rate. Nor has it where a form that wouldn't last crosses such a top, or loses one of two fragments other than H, sooner than it returns to the gas. Otherwise, where no form stays the surface is taken to be clean, though a few molecules may still break there, and where only another form does, whose layer wasn't calculated, the precursor has no rate. A layer is full by our own cut-off on what a further molecule gains, and a missing molecule's site is as it was before the inhibitor came. Further bonds, cross-links and reactions of a molecule's leftover ligands are left out, and only a few sorts of loss were searched. A form that has given off a by-product is assumed not to return, though on a hydroxylated oxide it might, by taking a neighbouring OH's proton.", "the_inhibitor's_fate": {"TiN(100)": {"note": "These leave out its decomposition, which has no calculated rate.", "r²SCAN+rVV10": ["reacts too slowly to stay", "stays unless it decomposes", "stays unless it decomposes"], "rev-vdW-DF2": ["reacts too slowly to stay", "stays unless it decomposes", "stays unless it decomposes"], "optB88-vdW": ["reacts too slowly to stay", "stays unless it decomposes", "stays unless it decomposes"]}, "Si₃N₄": {"r²SCAN+rVV10": ["doesn't stay", "doesn't stay", "doesn't stay"], "rev-vdW-DF2": ["doesn't stay", "doesn't stay", "doesn't stay"], "optB88-vdW": ["doesn't stay", "doesn't stay", "doesn't stay"], "HSE06-D3(BJ)": ["doesn't stay", "doesn't stay", "doesn't stay"], "ωB97M-V": ["doesn't stay", "doesn't stay", "doesn't stay"]}}, "log10_of_the_precursor's_uptake_on_TiN(100)_over_that_on_Si₃N₄": {"without the inhibitor": {"r²SCAN+rVV10": ["16.6 to 21.8", "13.5 to 17.7", "11.4 to 15.0"], "rev-vdW-DF2": ["14.8 to 18.7", "12.1 to 15.2", "10.2 to 12.9"], "optB88-vdW": ["14.2 to 17.1", "11.6 to 13.9", "9.8 to 11.8"], "spread": [4.7, 3.8, 3.2]}}, "at_250_C": {"the inhibitor": "By r²SCAN+rVV10, on TiN(100) the inhibitor stays unless it decomposes, and on Si₃N₄ it doesn't stay. On TiN(100) no rate is given for the layer's loss by heat.", "without the inhibitor": "By r²SCAN+rVV10, on TiN(100) the precursor is taken up by reacting (Ru(EtCp)₂ → C₁₄H₁₇Ru* + H*, by C–H scission, on the face's metal atoms), at about 10^-3 s⁻¹, or at about 10^1 s⁻¹ if the product of another path (Ru(EtCp)₂ → C₁₄H₁₇Ru* + H*, by C–H scission, with the H going to the face's N), which can fall back, is used up at once. On TiN(100) that holds only if the H that it loses doesn't return. On Si₃N₄ the precursor is taken up by reacting (N–H* + Ru(EtCp)₂ → N–Ru(EtCp)* + EtCpH), at under 10^-10 s⁻¹. On Si₃N₄ part of that reaction's way has no calculated top, so the rate may be too high. On Si₃N₄ that reaction may have an easier way than the one that is given, so the rate may be too low. Its calculated uptake is at least tenfold faster on TiN(100) by all 3 methods."}}, "run_times": {"about": "Measured hours of all the calculations that this pair draws on, most of which other records share. A card is a GPU.", "programs": ["dft", "dft", "PET-MAD-S 1.6.0", "simple-dftd3 1.7"], "r²SCAN+rVV10": {"core_hours": 1791.18, "card_hours": 0.33}, "rev-vdW-DF2": {"core_hours": 142.06}, "optB88-vdW": {"core_hours": 200.88}, "HSE06-D3(BJ)": {"core_hours": 0.17, "card_hours": 0.05}, "ωB97M-V": {"core_hours": 0.44, "card_hours": 0.09}, "searches, and other runs": {"core_hours": 550.01, "card_hours": 0.18}}}